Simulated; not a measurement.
{"formula": "La4CoIn", "space_group": "C2/m", "property": "relaxed structure and formation energy", "method": {"name": "r²SCAN", "program": "dft", "known_error": "On alloys and other crystals with few anions or none in our tests, it missed measured formation enthalpies by 0.05 eV per atom and volumes by 1.5% on average. Its competing phases and elements may have used any of our builds. Put on one zero, their energies agreed within 0.13 meV per atom in nine of ten, but about one magnetic run in fifty ended in another state."}, "notes": ["A learned potential took the relaxation's first steps, and DFT finished it. No distortion of lower symmetry was looked for, except any that an order of spins or orbitals brings, so the crystal may be unstable against one.", "The hull is built from a list of measured and predicted phases of these elements, in the same method. Most of those were relaxed by a learned potential and then loosely by DFT, which in a few left the potential's cell as it was.", "In our tests the cohesive energies of 22 transition metals missed by 0.4 eV per atom on average, and a compound carries its elements' errors in proportion.", "The states at the Fermi level are averaged over about 0.1 eV.", "A label such as La1 counts that element's sites, in the structure's order.", "The formation energy is relative to double hcp La, ferromagnetic fcc Co (lower in r²SCAN than its usual form) and tetragonal In.", "Our list of phases has no other structure of this formula, so none was compared.", "r²SCAN puts the magnetic metals Cr, Fe and Co too low in energy beside many of their compounds, so one that has been made can seem unstable, most of all where that element is among its competing phases. In our tests, the formation energies of CoSb, Co₂P, Zr₂Co, HfCo₂, FeGe, FeSi and Cr₃Si lay about 0.1 to 0.2 eV per atom above measured ones, but those of Pt's alloys with Cr or Fe (CrPt₃, FePt, FePt₃ and Fe₃Pt) lay about as far below."], "structure": {"cell": {"a": 17.488, "b": 7.188, "c": 6.093, "beta": 109.6}, "sites": [["La", "4g", 0, 0.2441, 0], ["La", "4i", 0.3027, 0, 0.7931], ["La", "8j", 0.1187, 0.2424, 0.6117], ["Co", "4i", 0.4658, 0, 0.6473], ["In", "4i", 0.1922, 0, 0.1945]], "relaxed_in": "r²SCAN", "before_relaxation": {"source": "a calculated one from the Alexandria database", "space_group": "C2/m", "cell": {"a": 17.388, "b": 7.212, "c": 6.132, "beta": 109.82}, "sites": [["La", "4g", 0, 0.241, 0], ["La", "4i", 0.3048, 0, 0.7964], ["La", "8j", 0.119, 0.244, 0.6151], ["Co", "4i", 0.4689, 0, 0.6567], ["In", "4i", 0.1929, 0, 0.1952]]}}, "values": {"formation_energy_eV_per_atom": -0.264, "energy_above_hull_meV_per_atom": 29, "cohesive_energy_eV_per_atom": 4.07, "band_gap_eV": 0.0, "states_at_fermi_level_per_eV_per_atom": 0.85, "unenhanced_sommerfeld_coefficient_mJ_per_K2_per_mol_of_atoms": 2.0, "density_g_per_cm3": 6.72, "volume_Å3_per_atom": 30.06, "magnetic_order": "none", "dimensions_of_bonding": 3, "is_polar": false, "nearest_neighbours_Å": {"Co–Co": 2.47, "La–Co": 2.56, "La–In": 3.51}, "neighbours": {"La1": "2 Co at 2.74 Å (96° apart), 8 La at 3.51 to 3.74 Å and 2 In at 3.62 Å", "La2": "1 Co at 3.26 Å, 8 La at 3.50 to 3.89 Å and 4 In (1 at 3.51, 1 at 3.59 and 2 at 3.60 Å)", "La3": "2 Co at 2.56 and 3.32 Å, 8 La at 3.49 to 3.91 Å and 3 In (1 at 3.62, 1 at 3.65 and 1 at 3.77 Å)", "Co": "1 Co at 2.47 Å and 7 La (4 at 2.56 to 2.74 and 3 at 3.26 to 3.32 Å)", "In": "12 La at 3.51 to 3.77 Å [anticuboctahedron]"}, "lowest_mixture_of_other_formulas": [{"formula": "La8CoIn3", "space_group": "P6_3mc", "share_of_atoms": 0.667, "formation_energy_eV_per_atom": -0.41, "structure_is_by_analogy": true}, {"formula": "La4Co", "space_group": "I4_1/amd", "share_of_atoms": 0.185, "formation_energy_eV_per_atom": -0.05, "structure_is_from": "Alexandria"}, {"formula": "LaCo", "space_group": "P6_3/mmc", "share_of_atoms": 0.148, "formation_energy_eV_per_atom": -0.07, "structure_is_from": "our own calculations"}], "energy_above_that_mixture_meV_per_atom": 29}, "notes_on_the_results": {"notes": ["The relaxed crystal is itself among the listed phases, one from Alexandria.", "No lower state came from starting with parallel or opposed spins."]}, "run_times": {"relaxation_and_ground_state": ["The learned potential PET-OMat, first guess at the structure, which DFT may not use (12 atoms): 7 s on 4 vCPUs (AMD EPYC).", "r²SCAN single point, 2 runs (12 atoms): 2.0 min (32 k-points, spin-polarised) and 2.6 min (243 k-points) on 4 vCPUs.", "r²SCAN relaxation (12 atoms, 120 k-points, 6 steps): 63 s on 4 vCPUs (AMD EPYC 9R45).", "r²SCAN single point, 11 runs (light settings): from 9 s (12 atoms, 147 k-points) to 70 s (24 atoms, 120 k-points, spin-polarised) on 16 vCPUs (AMD EPYC), summing to 5.8 min.", "r²SCAN single point with band energies (12 atoms, 147 k-points, bands at 164 k-points): 2.0 min on 4 vCPUs (Intel Xeon 6975P-C).", "Together these used 2.1 vCPU-hours."]}}